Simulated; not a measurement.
{"series": "Ions by the loss of Cl from SiMeₙCl, in the gas", "what_changes": "the number of Me ligands, n", "about": "These values are gathered from the members' own records, and the series may have further members that aren't given here. A pair of members is compared in the methods that have both. The methods disagree on it if two put it in opposite orders, each by more than any stated margin, and it's otherwise too close to tell if one is within that margin. Signs are counted likewise. A percentage is null where the mean size is within the margin. Agreement between methods doesn't show that they're right.", "quantities": [{"quantity": "the threshold at 0 K of dissociative attachment, with the electron on what is lost, in eV", "methods_and_checks": ["A threshold is the least energy that an electron has to bring for the parts at rest, with no barrier or resonance calculated, and a negative one means that the step gives out energy. Single points in PySCF, in a triple-zeta basis with diffuse functions (quadruple zeta for CCSD(T)), on ωB97X-D3(BJ) structures, with a shared spin–orbit shift and, unless the value is vertical, zero-point energy. A member may never have been made. Each ion has the lowest form that any start reached. Other isomers weren't searched for, and may lie lower. Thresholds of attachment aren't checked against measurements."], "members": [{"member": "e⁻ + SiCl → Si + Cl⁻", "ωB97M-V": 0.88, "PBE0-D3(BJ)": 0.9, "r²SCAN-D4": 0.88, "B2GP-PLYP-D3(BJ)": 0.82, "CCSD(T)": 0.8}, {"member": "e⁻ + SiMeCl → SiMe + Cl⁻", "ωB97M-V": 1.05, "PBE0-D3(BJ)": 0.97, "r²SCAN-D4": 0.94, "B2GP-PLYP-D3(BJ)": 0.97, "CCSD(T)": 0.98}, {"member": "e⁻ + SiMe2Cl → SiMe2 + Cl⁻", "ωB97M-V": 0.11, "PBE0-D3(BJ)": 0.45, "r²SCAN-D4": 0.54, "B2GP-PLYP-D3(BJ)": 0.31, "CCSD(T)": 0.2}, {"member": "e⁻ + SiMe3Cl → SiMe3 + Cl⁻", "ωB97M-V": 1.57, "PBE0-D3(BJ)": 1.43, "r²SCAN-D4": 1.37, "B2GP-PLYP-D3(BJ)": 1.49, "CCSD(T)": 1.51}], "agreement": {"margin": 0.05, "all methods": {"on_each_member's_sign": {"agree": 4, "disagree": 0}, "on_each_pair's_order": {"agree": 6, "disagree": 0}}, "PBE0-D3(BJ) against ωB97M-V": {"on_each_member's_sign": {"agree": 4, "disagree": 0}, "on_each_pair's_order": {"agree": 6, "disagree": 0}, "mean_difference": 0.035, "mean_absolute_difference_as_percent_of_the_mean_size": 16.1, "mean_absolute_difference_in_changes_between_members_as_percent_of_their_mean_size": 33.8}, "r²SCAN-D4 against ωB97M-V": {"on_each_member's_sign": {"agree": 4, "disagree": 0}, "on_each_pair's_order": {"agree": 6, "disagree": 0}, "mean_difference": 0.03, "mean_absolute_difference_as_percent_of_the_mean_size": 20.5, "mean_absolute_difference_in_changes_between_members_as_percent_of_their_mean_size": 44.0}, "B2GP-PLYP-D3(BJ) against ωB97M-V": {"on_each_member's_sign": {"agree": 4, "disagree": 0}, "on_each_pair's_order": {"agree": 6, "disagree": 0}, "mean_difference": -0.005, "mean_absolute_difference_as_percent_of_the_mean_size": 11.6, "mean_absolute_difference_in_changes_between_members_as_percent_of_their_mean_size": 18.9}, "CCSD(T) against ωB97M-V": {"on_each_member's_sign": {"agree": 4, "disagree": 0}, "on_each_pair's_order": {"agree": 6, "disagree": 0}, "mean_difference": -0.03, "mean_absolute_difference_as_percent_of_the_mean_size": 8.3, "mean_absolute_difference_in_changes_between_members_as_percent_of_their_mean_size": 11.4}}}, {"quantity": "the threshold at 0 K of dissociative ionisation, in eV", "methods_and_checks": ["A threshold is the least energy that an electron has to bring for the parts at rest, with no barrier or resonance calculated, and a negative one means that the step gives out energy. Single points in PySCF, in a triple-zeta basis with diffuse functions (quadruple zeta for CCSD(T)), on ωB97X-D3(BJ) structures, with a shared spin–orbit shift and, unless the value is vertical, zero-point energy. A member may never have been made. Each ion has the lowest form that any start reached. Other isomers weren't searched for, and may lie lower. The check that follows covers only the members that are marked as within it. On 16 measured thresholds of dissociative ionisation (of halomethanes, three hydrides and three carbonyls), ωB97M-V is off by a mean of 0.25 eV (2.1%), which passes the limit of 3% that was set beforehand, as do its trends."], "members": [{"member": "e⁻ + SiCl → Si⁺ + Cl + 2 e⁻", "ωB97M-V": 12.36, "PBE0-D3(BJ)": 12.61, "r²SCAN-D4": 12.74, "B2GP-PLYP-D3(BJ)": 12.33, "CCSD(T)": 12.44}, {"member": "e⁻ + SiMeCl → SiMe⁺ + Cl + 2 e⁻", "ωB97M-V": 11.43, "PBE0-D3(BJ)": 11.59, "r²SCAN-D4": 11.68, "B2GP-PLYP-D3(BJ)": 11.43, "CCSD(T)": 11.51}, {"member": "e⁻ + SiMe2Cl → SiMe2⁺ + Cl + 2 e⁻", "ωB97M-V": 11.44, "PBE0-D3(BJ)": 11.54, "r²SCAN-D4": 11.59, "B2GP-PLYP-D3(BJ)": 11.45, "CCSD(T)": 11.57}, {"member": "e⁻ + SiMe3Cl → SiMe3⁺ + Cl + 2 e⁻", "ωB97M-V": 11.2, "PBE0-D3(BJ)": 11.18, "r²SCAN-D4": 11.24, "B2GP-PLYP-D3(BJ)": 11.16, "CCSD(T)": 11.29}], "agreement": {"margin": 0.05, "all methods": {"on_each_member's_sign": {"agree": 4, "disagree": 0}, "on_each_pair's_order": {"agree": 5, "disagree": 1}}, "PBE0-D3(BJ) against ωB97M-V": {"on_each_member's_sign": {"agree": 4, "disagree": 0}, "on_each_pair's_order": {"agree": 5, "disagree": 0, "too_close_to_tell": 1}, "mean_difference": 0.123, "mean_absolute_difference_as_percent_of_the_mean_size": 1.1, "mean_absolute_difference_in_changes_between_members_as_percent_of_their_mean_size": 24.9}, "r²SCAN-D4 against ωB97M-V": {"on_each_member's_sign": {"agree": 4, "disagree": 0}, "on_each_pair's_order": {"agree": 5, "disagree": 0, "too_close_to_tell": 1}, "mean_difference": 0.205, "mean_absolute_difference_as_percent_of_the_mean_size": 1.8, "mean_absolute_difference_in_changes_between_members_as_percent_of_their_mean_size": 32.1}, "B2GP-PLYP-D3(BJ) against ωB97M-V": {"on_each_member's_sign": {"agree": 4, "disagree": 0}, "on_each_pair's_order": {"agree": 5, "disagree": 0, "too_close_to_tell": 1}, "mean_difference": -0.015, "mean_absolute_difference_as_percent_of_the_mean_size": 0.2, "mean_absolute_difference_in_changes_between_members_as_percent_of_their_mean_size": 5.2}, "CCSD(T) against ωB97M-V": {"on_each_member's_sign": {"agree": 4, "disagree": 0}, "on_each_pair's_order": {"agree": 5, "disagree": 0, "too_close_to_tell": 1}, "mean_difference": 0.095, "mean_absolute_difference_as_percent_of_the_mean_size": 0.8, "mean_absolute_difference_in_changes_between_members_as_percent_of_their_mean_size": 4.6}}}, {"quantity": "the threshold at 0 K of dissociative attachment, with the electron on what remains, in eV", "methods_and_checks": ["A threshold is the least energy that an electron has to bring for the parts at rest, with no barrier or resonance calculated, and a negative one means that the step gives out energy. Single points in PySCF, in a triple-zeta basis with diffuse functions (quadruple zeta for CCSD(T)), on ωB97X-D3(BJ) structures, with a shared spin–orbit shift and, unless the value is vertical, zero-point energy. A member may never have been made. Each ion has the lowest form that any start reached. Other isomers weren't searched for, and may lie lower. Thresholds of attachment aren't checked against measurements."], "members": [{"member": "e⁻ + SiCl → Si⁻ + Cl", "ωB97M-V": 3.19, "PBE0-D3(BJ)": 2.97, "r²SCAN-D4": 2.92, "B2GP-PLYP-D3(BJ)": 3.08, "CCSD(T)": 2.92}, {"member": "e⁻ + SiMeCl → SiMe⁻ + Cl", "ωB97M-V": 3.94, "PBE0-D3(BJ)": 3.59, "r²SCAN-D4": 3.51, "B2GP-PLYP-D3(BJ)": 3.73, "CCSD(T)": 3.66}, {"member": "e⁻ + SiMe2Cl → SiMe2⁻ + Cl", "ωB97M-V": 3.37, "PBE0-D3(BJ)": 3.42, "r²SCAN-D4": 3.45, "B2GP-PLYP-D3(BJ)": 3.4, "CCSD(T)": 3.27}, {"member": "e⁻ + SiMe3Cl → SiMe3⁻ + Cl", "ωB97M-V": 4.23, "PBE0-D3(BJ)": 4.23, "r²SCAN-D4": 4.26, "B2GP-PLYP-D3(BJ)": 4.22, "CCSD(T)": 4.12}], "agreement": {"margin": 0.05, "all methods": {"on_each_member's_sign": {"agree": 4, "disagree": 0}, "on_each_pair's_order": {"agree": 6, "disagree": 0}}, "PBE0-D3(BJ) against ωB97M-V": {"on_each_member's_sign": {"agree": 4, "disagree": 0}, "on_each_pair's_order": {"agree": 6, "disagree": 0}, "mean_difference": -0.13, "mean_absolute_difference_as_percent_of_the_mean_size": 4.2, "mean_absolute_difference_in_changes_between_members_as_percent_of_their_mean_size": 38.5}, "r²SCAN-D4 against ωB97M-V": {"on_each_member's_sign": {"agree": 4, "disagree": 0}, "on_each_pair's_order": {"agree": 6, "disagree": 0}, "mean_difference": -0.148, "mean_absolute_difference_as_percent_of_the_mean_size": 5.5, "mean_absolute_difference_in_changes_between_members_as_percent_of_their_mean_size": 49.6}, "B2GP-PLYP-D3(BJ) against ωB97M-V": {"on_each_member's_sign": {"agree": 4, "disagree": 0}, "on_each_pair's_order": {"agree": 6, "disagree": 0}, "mean_difference": -0.075, "mean_absolute_difference_as_percent_of_the_mean_size": 2.4, "mean_absolute_difference_in_changes_between_members_as_percent_of_their_mean_size": 22.2}, "CCSD(T) against ωB97M-V": {"on_each_member's_sign": {"agree": 4, "disagree": 0}, "on_each_pair's_order": {"agree": 6, "disagree": 0}, "mean_difference": -0.19, "mean_absolute_difference_as_percent_of_the_mean_size": 5.2, "mean_absolute_difference_in_changes_between_members_as_percent_of_their_mean_size": 19.0}}}]}